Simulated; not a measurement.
{"series": "Reduction of M(VI) with 5 × fluoride, at a net charge of −1, to M(V), with no proton", "what_changes": "the element M", "about": "These values are gathered from the members' own records, and the series may have further members that aren't given here. A pair of members is compared in the methods that have both. The methods disagree on it if two put it in opposite orders, each by more than any stated margin, and it's otherwise too close to tell if one is within that margin. Signs are counted likewise. A percentage is null where the mean size is within the margin. Agreement between methods doesn't show that they're right.", "quantities": [{"quantity": "standard potential against the hydrogen electrode, in V, with 12 outer waters", "methods_and_checks": ["Single points in def2-TZVPD and SMD water, with any CCSD(T) in a local approximation (DLPNO) and near its basis limit, on B3LYP-D4's structures and vibrations of the lowest forms that a learned potential proposed, at 25 °C. Any CCSD(T) has ωB97M-V's outer waters. All methods share their arrangements, which scatter by about 6 kJ/mol a solute, so small differences between members may be chance. Against 76 potentials that were measured, or follow from measured constants, ωB97M-V's values with 12 outer waters were 0.20 V off on average (34% of their mean size), with a mean error of +0.12. The other methods' average misses were: PBE0-D3(BJ) 0.19, r²SCAN-D4 0.31, CCSD(T) 0.08 (on 12). Between like-charged cases that differ only in the ion or the ligand, the 104 changes were off by 35% of their measured mean size, and 96% of the 83 of 0.2 V or more had the right sign. Within one oxidation state, the 46 changes were off by 14% of their measured mean size, and 100% of the 35 of 0.2 V or more had the right sign. The check of ωB97M-V, whose marks were 0.3 V, 50% and 85%, was passed."], "members": [{"member": "Mo", "note": "[MoOF₅]⁻ + e⁻ ⇌ [MoOF₅]²⁻.", "ωB97M-V": 1.13, "PBE0-D3(BJ)": 1.01, "r²SCAN-D4": 0.58}, {"member": "W", "note": "[WOF₅]⁻ + e⁻ ⇌ [WOF₅]²⁻.", "ωB97M-V": -0.05, "PBE0-D3(BJ)": -0.15, "r²SCAN-D4": -0.45}], "agreement": {"margin": 0.05, "all methods": {"on_each_member's_sign": {"agree": 1, "disagree": 0, "too_close_to_tell": 1}, "on_each_pair's_order": {"agree": 1, "disagree": 0}}, "PBE0-D3(BJ) against ωB97M-V": {"on_each_member's_sign": {"agree": 1, "disagree": 0, "too_close_to_tell": 1}, "on_each_pair's_order": {"agree": 1, "disagree": 0}, "mean_difference": -0.11, "mean_absolute_difference_as_percent_of_the_mean_size": 18.6, "mean_absolute_difference_in_changes_between_members_as_percent_of_their_mean_size": 1.7}, "r²SCAN-D4 against ωB97M-V": {"on_each_member's_sign": {"agree": 1, "disagree": 0, "too_close_to_tell": 1}, "on_each_pair's_order": {"agree": 1, "disagree": 0}, "mean_difference": -0.475, "mean_absolute_difference_as_percent_of_the_mean_size": 80.5, "mean_absolute_difference_in_changes_between_members_as_percent_of_their_mean_size": 12.7}}}, {"quantity": "standard potential against the hydrogen electrode, in V, with no outer waters", "methods_and_checks": ["Single points in def2-TZVPD and SMD water, with any CCSD(T) in a local approximation (DLPNO) and near its basis limit, on B3LYP-D4's structures and vibrations of the lowest forms that a learned potential proposed, at 25 °C. Each species' form was chosen by ωB97M-V, allowing for outer waters, and so needn't be its lowest without them, or in another method. Against 76 potentials that were measured, or follow from measured constants, ωB97M-V's values with no outer waters were 0.47 V off on average (83% of their mean size), with a mean error of +0.43. The other methods' average misses were: PBE0-D3(BJ) 0.36, r²SCAN-D4 0.27, LC-ωPBE-D3(BJ) 0.44, CCSD(T) 0.29 (on 12). Between like-charged cases that differ only in the ion or the ligand, the 104 changes were off by 29% of their measured mean size, and 99% of the 83 of 0.2 V or more had the right sign. Within one oxidation state, the 46 changes were off by 18% of their measured mean size, and 100% of the 35 of 0.2 V or more had the right sign. The check of ωB97M-V, whose marks were 0.3 V, 50% and 85%, was missed."], "members": [{"member": "Mo", "note": "[MoOF₅]⁻ + e⁻ ⇌ [MoOF₅]²⁻.", "ωB97M-V": 0.87, "PBE0-D3(BJ)": 0.52, "r²SCAN-D4": 0.1, "LC-ωPBE-D3(BJ)": 0.76}, {"member": "W", "note": "[WOF₅]⁻ + e⁻ ⇌ [WOF₅]²⁻.", "ωB97M-V": -0.21, "PBE0-D3(BJ)": -0.5, "r²SCAN-D4": -0.8, "LC-ωPBE-D3(BJ)": -0.32}], "agreement": {"margin": 0.05, "all methods": {"on_each_member's_sign": {"agree": 2, "disagree": 0}, "on_each_pair's_order": {"agree": 1, "disagree": 0}}, "PBE0-D3(BJ) against ωB97M-V": {"on_each_member's_sign": {"agree": 2, "disagree": 0}, "on_each_pair's_order": {"agree": 1, "disagree": 0}, "mean_difference": -0.32, "mean_absolute_difference_as_percent_of_the_mean_size": 59.3, "mean_absolute_difference_in_changes_between_members_as_percent_of_their_mean_size": 5.6}, "r²SCAN-D4 against ωB97M-V": {"on_each_member's_sign": {"agree": 2, "disagree": 0}, "on_each_pair's_order": {"agree": 1, "disagree": 0}, "mean_difference": -0.68, "mean_absolute_difference_as_percent_of_the_mean_size": 125.9, "mean_absolute_difference_in_changes_between_members_as_percent_of_their_mean_size": 16.7}, "LC-ωPBE-D3(BJ) against ωB97M-V": {"on_each_member's_sign": {"agree": 2, "disagree": 0}, "on_each_pair's_order": {"agree": 1, "disagree": 0}, "mean_difference": -0.11, "mean_absolute_difference_as_percent_of_the_mean_size": 20.4, "mean_absolute_difference_in_changes_between_members_as_percent_of_their_mean_size": 0.0}}}]}